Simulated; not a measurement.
{"formula": "SrY2O4", "space_group": "Fd-3m", "property": "phonon spectrum", "method": {"name": "harmonic phonons by finite displacements in r²SCAN", "program": "The DFT code for the forces and phonopy 4.13 for the interpolation, with our own scripts for the force constants and sums", "known_error": "In our tests of r²SCAN on insulators without moments, the highest optical frequency at Γ, without any longitudinal shift, was typically 1.3% from the measured one (91 crystals) and the entropy at 298 K 1.2% (62), with nine in ten within about 6 and 4%, but one soft polar mode was 30% too low."}, "notes": ["The force constants are from frozen waves at 6 distinct wavevectors, on a superlattice that is at least 19 Å across.", "The LO–TO splitting is from Born charges and ε∞ found by perturbation theory with r²SCAN.", "The optical frequencies at Γ are without the shift of the longitudinal modes.", "The sums over the modes are given whether or not the crystal survives to each temperature, and leave out anharmonicity and thermal expansion.", "An instability between the calculated wavevectors could be missed, as could a weak one to a uniform strain.", "The Debye temperature is that of a Debye spectrum with the same mean frequency, and can lie far from the usual one, which rests on the sound waves.", "The dispersion's lines are in the reciprocal axes of the conventional cell, and run from Γ up to the wave that doubles the primitive cell. A point with * is interpolated, which is least sure for the lowest branches, and can make a real mode imaginary. At ζ = 0 the longitudinal modes have their shift for that direction.", "The remaining notes are on the crystal's structure and ground state.", "The gap in r²SCAN is typically 20 to 30% too narrow, by our tests."], "structure": {"origin_choice": 2, "cell": {"a": 9.78}, "sites": [["Sr", "8a", 0.125, 0.125, 0.125], ["Y", "16d", 0.5, 0.5, 0.5], ["O", "32e", 0.2669, 0.2669, 0.2669]], "relaxed_in": "r²SCAN", "starting_structure": "a calculated one from the Open Quantum Materials Database"}, "values": {"has_imaginary_modes": false, "highest_frequency_cm-1": 569, "optical_frequencies_at_gamma_cm-1": [105, 105, 105, 136, 136, 136, 143, 143, 143, 187, 187, 247, 247, 247, 286, 286, 286, 290, 290, 290, 321, 321, 321, 333, 348, 348, 389, 389, 400, 400, 400, 411, 411, 411, 502, 507, 507, 507, 563], "highest_longitudinal_frequency_at_gamma_cm-1": 569, "frequencies_at_zone_boundary_cm-1": {"L": [65, 65, 96, 96, 100, 122, 133, 133, 154, 171, 171, 178, 189, 189, 220, 239, 239, 274, 276, 276, 300, 307, 307, 327, 327, 331, 344, 344, 371, 371, 388, 412, 412, 418, 418, 432, 497, 498, 498, 520, 549, 562], "X": [79, 79, 96, 96, 129, 129, 137, 137, 158, 158, 183, 183, 196, 196, 209, 209, 266, 266, 268, 268, 316, 316, 319, 319, 326, 326, 348, 348, 359, 359, 411, 411, 414, 414, 432, 432, 497, 497, 510, 510, 543, 543]}, "dispersion_cm-1": {"(ζ, 0, 0)": {"ζ = 0": [0, 0, 0, 105, 105, 105, 136, 136, 137, 143, 143, 143, 187, 187, 247, 247, 268, 286, 286, 286, 290, 290, 321, 321, 321, 333, 348, 348, 369, 389, 389, 400, 400, 400, 411, 411, 502, 507, 507, 507, 563, 569], "ζ = 1/2": [56, 56, 95, 102, 102, 125, 127, 136, 136, 149, 156, 156, 180, 202, 240, 240, 259, 275, 275, 298, 301, 301, 309, 321, 326, 326, 345, 349, 370, 380, 394, 406, 406, 411, 411, 424, 499, 503, 503, 518, 547, 563], "ζ = 1": [79, 79, 96, 96, 129, 129, 137, 137, 158, 158, 183, 183, 196, 196, 209, 209, 266, 266, 268, 268, 316, 316, 319, 319, 326, 326, 348, 348, 359, 359, 411, 411, 414, 414, 432, 432, 497, 497, 510, 510, 543, 543]}, "(ζ, ζ, 0)": {"ζ = 0": [0, 0, 0, 105, 105, 105, 136, 136, 137, 143, 143, 143, 187, 187, 247, 247, 268, 286, 286, 286, 290, 290, 321, 321, 321, 333, 348, 348, 369, 389, 389, 400, 400, 400, 411, 411, 502, 507, 507, 507, 563, 569], "ζ = 1/2": [57, 81, 105, 106, 111, 123, 132, 134, 142, 151, 154, 174, 186, 205, 229, 237, 245, 275, 285, 292, 295, 297, 311, 311, 329, 331, 345, 348, 368, 370, 397, 408, 415, 416, 417, 430, 496, 498, 500, 526, 541, 560], "ζ = 1": [79, 79, 96, 96, 129, 129, 137, 137, 158, 158, 183, 183, 196, 196, 209, 209, 266, 266, 268, 268, 316, 316, 319, 319, 326, 326, 348, 348, 359, 359, 411, 411, 414, 414, 432, 432, 497, 497, 510, 510, 543, 543]}, "(ζ, ζ, ζ)": {"ζ = 0": [0, 0, 0, 105, 105, 105, 136, 136, 137, 143, 143, 143, 187, 187, 247, 247, 268, 286, 286, 286, 290, 290, 321, 321, 321, 333, 348, 348, 369, 389, 389, 400, 400, 400, 411, 411, 502, 507, 507, 507, 563, 569], "ζ = 1/4*": [39, 39, 91, 103, 110, 110, 134, 135, 135, 146, 146, 157, 192, 192, 245, 245, 252, 279, 286, 286, 295, 295, 317, 323, 323, 327, 347, 347, 379, 379, 380, 408, 408, 412, 412, 413, 500, 503, 503, 514, 555, 567], "ζ = 1/2": [65, 65, 96, 96, 100, 122, 133, 133, 154, 171, 171, 178, 189, 189, 220, 239, 239, 274, 276, 276, 300, 307, 307, 327, 327, 331, 344, 344, 371, 371, 388, 412, 412, 418, 418, 432, 497, 498, 498, 520, 549, 562]}}, "density_of_states": {"bin_width_cm-1": 40, "percent_of_modes": [0, 3, 8, 13, 8, 5, 7, 11, 12, 5, 13, 0, 8, 6, 1]}, "mean_frequency_cm-1": 294, "mean_frequency_by_element_cm-1": {"Sr": 147, "Y": 193, "O": 380}, "debye_temperature_of_the_mean_frequency_K": 563, "widest_gap_cm-1": 53, "branch_groups": [{"branches": 26, "range_cm-1": [0, 333], "kinetic_energy_percent": {"Y": 44, "O": 34, "Sr": 22}}, {"branches": 10, "range_cm-1": [344, 437], "kinetic_energy_percent": {"O": 96}}, {"branches": 6, "range_cm-1": [490, 569], "kinetic_energy_percent": {"O": 95}}], "zero_point_energy_meV_per_atom": 54.6, "vibrational_free_energy_meV_per_atom": {"50 K": 54, "100 K": 53, "200 K": 42, "298 K": 24, "600 K": -73, "1000 K": -257}, "vibrational_entropy_J_per_K_mol_atoms": {"50 K": 1.4, "100 K": 5.4, "200 K": 14.5, "298 K": 22.1, "600 K": 37.9, "1000 K": 50.2}, "isochoric_heat_capacity_J_per_K_mol_atoms": {"50 K": 3.2, "100 K": 9.0, "200 K": 17.2, "298 K": 20.7, "600 K": 23.7, "1000 K": 24.5}, "isochoric_specific_heat_at_298_K_J_per_g_K": 0.44, "mean_on_site_force_constant_N_per_m": {"Sr": 137, "Y": 239, "O": 146}, "rms_displacement_along_one_axis_at_298_K_Å": {"Sr": 0.081, "Y": 0.071, "O": 0.083}, "rms_displacement_along_one_axis_at_0_K_Å": {"Sr": 0.039, "Y": 0.035, "O": 0.056}}, "measured": ["Measured on SrY2O4 (Pnma): Debye temperature 471 K (polycrystal, from elastic constants, from room-temperature sound velocities, ultrasonic pulse-echo).", "Measured on SrY2O4 (Pnma): Debye temperature 471 K (polycrystal, 99% dense, from elastic constants, from ultrasonic speeds of sound)."], "ground_state": {"method": "r²SCAN", "program": "dft", "energy_above_hull_meV_per_atom": 26, "magnetic_order": "none"}, "notes_on_the_results": {"notes": ["The zone's boundary is listed only where a wave doubles the cell. The softest mode there has 61% of its kinetic energy on Y, 20% on O and 19% on Sr, and moves the atoms mostly across the wavevector.", "The remaining notes are on the crystal's structure and ground state.", "The crystal lies 26 meV per atom above another structure of this formula, a measured one (COD 2002282) in space group Pnma."]}, "run_times": {"this_property": ["r²SCAN single point, 5 runs (14 atoms, 4×4×4 k-mesh): 12 to 28 s each on 4 vCPUs (AMD EPYC), summing to 2.1 min.", "r²SCAN single point, 24 runs: from 12 s (28 atoms, 32 k-points) to 43 s (56 atoms, 16 k-points) on 16 vCPUs (AMD EPYC), summing to 9.9 min.", "r²SCAN DFPT permittivity and Born charges with their ground state (14 atoms, 4×4×4 k-mesh, further k-points of its own for the field's response): 11 s on 16 vCPUs (AMD EPYC).", "phonopy, phonon spectrum and thermal properties from given force constants (14 atoms): 4 s on 4 vCPUs (Intel Xeon).", "phonopy, phonon density of states from given force constants (14 atoms): 2 s on 4 vCPUs (Intel Xeon).", "phonopy, phonon dispersion from given force constants (14 atoms): 2 s on 4 vCPUs (Intel Xeon).", "Together these used 2.8 vCPU-hours."]}}